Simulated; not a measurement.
{"formula": "NaLiPaCl6", "space_group": "P-31c", "property": "orbital make-up of the electronic states", "method": {"name": "r²SCAN+rVV10, with Löwdin's projections of the states", "program": "our DFT code", "known_error": "In our tests on 61 crystals, our DFT code and VASP agreed within 0.05 eV on a centre and 1 point on a share nine times in ten, but another choice of orbitals often changes a share by 10 to 60% of itself, and typically moves a centre by 0.1 eV, or by 0.3 for an early metal's d and 0.7 for a metal's p."}, "notes": ["Our DFT code projects the states on free atoms' orbitals, made orthogonal by Löwdin's method, and our own script averages over energy, so counts and shares are approximate.", "A shell's centre is the mean energy of the middle 80% of its filled states, over all its element's atoms, and its marks are the means around their 10% and 90% points. Its count includes its share of the bonds, so a formally empty shell has one too.", "Energies are from the valence-band top, and states are counted down to −12 eV, or −17 for Pa 6d and Cl 3p. A shell may have gaps between its marks, so its centre is a mean and needn't be a level. Weight in a distant band can pull a mark far out, and the centre too.", "In reality the 5f states of Pa are much changed by spin–orbit coupling and by correlation, which are left out, so their figures are only a rough guide.", "The shares of the highest filled and the lowest empty state are means over any states that are degenerate with them. Those within 0.3 eV can differ, since a flatter band nearby can outweigh that state.", "The rest of the states lies in shells that aren't named, such as most elements' outer s, or in no orbital, as between the atoms. Most metals' empty p shells aren't projected on, so their neighbours' counts and shares take in part of that weight.", "The d shell of Pa is wide enough to take in part of the neighbours' states, so its weight in the filled states can be too high.", "The remaining notes are on the crystal's structure and ground state.", "Few compounds of Pa have been made, so a missing competing phase is likelier than usual.", "A partly filled 5f shell has several states in r²SCAN, and a calculation can end in one that is up to 0.1 eV per atom above the lowest, with another gap and another ranking of the magnetic orders.", "r²SCAN puts the filled 5f levels of protactinium too high and the empty ones too low, so the real gap may be much wider than r²SCAN's, as it was by 1.5 to 2 eV in our tests of three dioxides.", "With spin–orbit coupling a gap in r²SCAN+rVV10 is usually too narrow, so it needn't be nearer the real one than the gap without.", "r²SCAN+rVV10 can choose the wrong magnetic order, or give one to a crystal that really has none."], "caution": "The crystal's structure or ground state is in some doubt; see the notes after the results.", "structure": {"cell": {"a": 6.614, "c": 12.173}, "sites": [["Na", "2b", 0, 0, 0], ["Li", "2c", "1/3", "2/3", 0.25], ["Pa", "2d", "2/3", "1/3", 0.25], ["Cl", "12i", 0.0098, 0.3543, 0.1289]], "relaxed_in": "r²SCAN+rVV10", "starting_structure": "a calculated one from the Alexandria database"}, "values": {"filled_shells": {"Pa 6d": {"electrons_per_atom": 2.1, "centre_eV": null, "lower_mark_eV": null, "upper_mark_eV": -4.0}, "Pa 5f": {"electrons_per_atom": 1.8, "centre_eV": -1.58, "lower_mark_eV": -4.2, "upper_mark_eV": 0.0}, "Cl 3p": {"electrons_per_atom": 5.4, "centre_eV": -4.1, "lower_mark_eV": -5.3, "upper_mark_eV": -3.2}}, "shares_within_0.3_eV_of_the_valence_band_top_percent": {"Pa 5f": 99}, "shares_within_0.3_eV_of_the_conduction_band_bottom_percent": {"Pa 5f": 87, "Cl 3p": 10, "the rest": 3}, "shares_of_the_highest_filled_state_percent": {"Pa 5f": 99}, "shares_of_the_lowest_empty_state_percent": {"Pa 5f": 86, "Cl 3p": 10, "the rest": 4}, "other_spins_edge_below_the_valence_band_top_eV": 3.07, "other_spins_edge_above_the_conduction_band_bottom_eV": 0.33, "top_and_bottom_have_opposite_spins": false}, "ground_state": {"method": "r²SCAN+rVV10", "program": "our DFT code", "energy_above_hull_meV_per_atom": 0, "magnetic_order": "ferromagnetic", "kind_of_order_is_decided_in_this_method": false}, "notes_on_the_results": {"notes": ["Part of Pa 6d lies far down, among the s bands, which pull its lower mark down to −16.4 eV, and can pull its centre too, which comes out at −7.05 eV, so neither is given as a value.", "The remaining notes are on the crystal's structure and ground state.", "The ground state's moments on protactinium are the spins alone, without the orbital moments that spin–orbit coupling brings. The real moments on protactinium, and their order, may be quite different, or they may vanish.", "The magnetic order is undecided, since the lowest states are too close to rank with confidence."]}, "run_times": {"this_property": ["Our DFT code, r²SCAN+rVV10 single point with density of states (18 atoms, 75 k-points, 500-point k-mesh for the density of states, spin-polarised): 48 s on 16 vCPUs (AMD EPYC)."]}}